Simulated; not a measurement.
{"formula": "Ca3Pa2PuN6", "space_group": "C2/m", "property": "magnetic ground state among collinear orders", "method": {"name": "r²SCAN", "program": "dft", "known_error": "On compounds of Ce, Yb and the actinides in our tests, it told rightly whether a magnet has a net moment or is an antiferromagnet in 29 of 41, and gave moments to 30 of 43 that have no magnetic order."}, "notes": ["The moments are spins alone, and a site's is that within a sphere whose radius is about 0.4 of its atom's shortest bond.", "A label such as N1 counts that element's sites, in the structure's order.", "The values with spin–orbit coupling rest on a further run, with no atom moved and the spins started along c. All the others leave it out. A small change in an actinide's spin doesn't show that the coupling matters little.", "Few compounds of Pa have been made, so a missing competing phase is likelier than usual.", "A partly filled 5f shell has several states in r²SCAN, and a calculation can end in one that is up to 0.1 eV per atom above the lowest, with another gap and another ranking of the magnetic orders. In our tests, r²SCAN's volumes for metals with moments on plutonium ran from 6% too small to 10% too large.", "The moments on plutonium are the spins alone, without the orbital moment, which opposes the spin and is usually as large or larger. The real moments on plutonium, and their order, may be quite different, and in many such metals they vanish. With five 5f electrons plutonium's real moment is about 1 μB at most, and with six it is zero, so a larger spin here doesn't mean a larger real moment.", "DFT can miss strong correlation in the 5f bands of protactinium and plutonium, so the real states at the Fermi level may be quite different.", "r²SCAN can give a metal moments that are too large, or that the real one lacks, and can choose the wrong order."], "caution": "Some of these results are doubtful; see the notes after them.", "values": {"magnetic_order": "antiferromagnetic", "kind_of_order_is_decided_in_this_method": false, "net_moment_μB_per_formula_unit": 0.0, "site_moments_μB": {"Pa": [0.16, -0.16], "Pu": [4.33, -4.33], "N1": [0.04, -0.04], "N3": [0.07, -0.07]}, "with_spin_orbit": {"sizes_of_spin_moments_μB": {"Pa": 0.14, "Pu": 4.12}}, "without_it_on_the_same_k_points": {"sizes_of_spin_moments_μB": {"Pa": 0.15, "Pu": 4.33}}, "list_of_orders": [{"order": "the ground state's order (spins opposed in none of the Pu–Pu pairs at 3.55 Å, all at 7.04 Å and all at 7.82 Å)", "energy_meV_per_magnetic_atom": -3.5}, {"order": "spins opposed in none of the Pu–Pu pairs at 3.55 Å, all at 7.04 Å and none at 7.82 Å", "energy_meV_per_magnetic_atom": -1.2}, {"order": "parallel spins", "energy_meV_per_magnetic_atom": 0}, {"order": "spins opposed in none of the Pu–Pu pairs at 3.55 Å, none at 7.04 Å and all at 7.82 Å", "energy_meV_per_magnetic_atom": 5.8}, {"order": "spins opposed in all of the Pu–Pu pairs at 3.55 Å, none at 7.04 Å and half at 7.82 Å", "energy_meV_per_magnetic_atom": 76}]}, "structure": {"cell": {"a": 15.238, "b": 3.549, "c": 7.041, "beta": 102.59}, "sites": [["Ca", "2a", 0, 0, 0], ["Ca", "4i", 0.3346, 0, 0.6662], ["Pa", "4i", 0.3354, 0, 0.1715], ["Pu", "2c", 0, 0, 0.5], ["N", "4i", 0.1659, 0, 0.609], ["N", "4i", 0.1764, 0, 0.0624], ["N", "4i", 0.4871, 0, 0.2486]], "relaxed_in": "r²SCAN", "starting_structure": "a calculated one from the Alexandria database"}, "ground_state": {"method": "r²SCAN", "program": "dft", "energy_above_hull_meV_per_atom": 56}, "notes_on_the_results": {"notes": ["By their coarse meshes of k-points, the list's energies can be several meV off.", "The magnetic order is undecided, since the lowest states are too close to rank with confidence. One of them has a net moment of 5.8 μB per formula unit, and the values are for another. Spins are parallel out to 3.55 Å, and opposed in all of the Pu–Pu pairs at 7.04 Å and in none at 7.10 Å.", "This is the lowest state found from seven collinear starts. The list's distances and energies, per Pu, are from rougher runs with fewer k-points, on the structure relaxed from parallel spins. With the full k-points, and relaxed only where that promised a gain, this state lies 3.0 meV per Pu below parallel spins. Relaxing this order promised next to no gain, so its structure is the one to which the parallel start relaxed. The list leaves out further states, from +42 up."]}}